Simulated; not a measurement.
{"formula": "NiIn(BO3)2", "space_group": "P-1", "property": "relaxed structure and formation energy", "method": {"name": "r²SCAN+U (U = 2.4 eV on Ni)", "program": "dft", "known_error": "On oxides and halides with a U in our tests, it missed measured formation enthalpies by 0.03 eV per atom and volumes by 1% on average. Its competing phases and elements may have used one too. Put on one zero, their energies agreed within 0.13 meV per atom in nine of ten, but about one magnetic run in fifty ended in another state."}, "notes": ["A learned potential took the relaxation's first steps, and DFT finished it. No distortion of lower symmetry was looked for, except any that an order of spins or orbitals brings, so the crystal may be unstable against one.", "The hull is built from a list of measured and predicted phases of these elements, in the same method. Most of those were relaxed by a learned potential and then loosely by DFT, which in a few left the potential's cell as it was.", "The energies of the metals with a U, and of O₂, F₂ and Cl₂, each have a shift that is fitted to measured formation enthalpies.", "A label such as O1 counts that element's sites, in the structure's order.", "Our list of phases has no other structure of this formula, so none was compared.", "Its gap is called direct or indirect in the zone of the magnetic cell, which is twice as large as the crystal's primitive cell and folds its bands.", "In our tests on oxides, the gap in r²SCAN with a U missed measured ones by 0.5 eV on average, and was about as often too wide as too narrow.", "r²SCAN+U can choose the wrong magnetic order, or give one to a crystal that really has none.", "With a U, an order of the d orbitals can distort a crystal far more than it really does."], "caution": "Some of these results are doubtful; see the notes after them.", "values": {"formation_energy_eV_per_atom": -2.051, "energy_above_hull_meV_per_atom": 58, "band_gap_eV": 0.55, "gap_is_direct": false, "least_direct_gap_eV": 0.65, "density_g_per_cm3": 5.14, "volume_Å3_per_atom": 9.41, "magnetic_order": "antiferromagnetic", "kind_of_order_is_decided_in_this_method": true, "net_moment_μB_per_formula_unit": 0.0, "dimensions_of_bonding": 3, "is_polar": false, "nearest_neighbours_Å": {"B–O": 1.36, "Ni–O": 1.91, "In–O": 2.13}, "neighbours": {"Ni": "6 O (2 at 1.91, 2 at 1.92 and 2 at 2.11 Å) [NiO₆ octahedron, uneven bonds]", "In": "6 O (2 at 2.13, 2 at 2.19 and 2 at 2.20 Å) [InO₆ octahedron, angles 86 to 94°]", "B": "3 O (1 at 1.36 and 2 at 1.38 Å)", "O1": "1 B at 1.38 Å, 1 Ni at 1.92 Å (B–O–Ni 119°) and 1 In at 2.19 Å", "O2": "1 B at 1.38 Å, 1 Ni at 1.91 Å (B–O–Ni 122°) and 1 In at 2.20 Å", "O3": "1 B at 1.36 Å, 1 Ni at 2.11 Å and 1 In at 2.13 Å"}, "shortest_distances_of_other_pairs_Å": {"Ni–In": 3.64}, "lowest_mixture_of_other_formulas": [{"formula": "InBO3", "space_group": "R-3c", "share_of_atoms": 0.5, "formation_energy_eV_per_atom": -2.376, "structure_is_from": "the Materials Project"}, {"formula": "NiB2O4", "space_group": "C2/c", "share_of_atoms": 0.28, "formation_energy_eV_per_atom": -2.258, "structure_is_from": "the Materials Project"}, {"formula": "Ni3O2(BO3)", "space_group": "P2/m", "share_of_atoms": 0.18, "formation_energy_eV_per_atom": -1.608, "structure_is_by_analogy": true}, {"formula": "O2", "share_of_atoms": 0.04}], "energy_above_that_mixture_meV_per_atom": 58}, "structure": {"cell": {"a": 4.61, "b": 4.672, "c": 5.579, "alpha": 90.05, "beta": 113.81, "gamma": 118.19}, "sites": [["Ni", "1a", 0, 0, 0], ["In", "1g", 0, 0.5, 0.5], ["B", "2i", 0.4955, 0.7519, 0.2261], ["O", "2i", 0.2046, 0.966, 0.7706], ["O", "2i", 0.2102, 0.7757, 0.2311], ["O", "2i", 0.4862, 0.4578, 0.2432]], "relaxed_in": "r²SCAN+U (U = 2.4 eV on Ni)", "before_relaxation": {"source": "a calculated one from the Alexandria database", "space_group": "R-3", "cell": {"a": 4.768, "c": 15.331}, "sites": [["Ni", "3a", 0, 0, 0], ["In", "3b", 0, 0, 0.5], ["B", "6c", 0, 0, 0.2546], ["O", "18f", 0.0124, 0.2952, 0.7467]]}}, "notes_on_the_results": {"notes": ["The crystal's relaxation began in space group R-3 with 10 atoms in the primitive cell, and didn't keep that symmetry.", "Through its 6 O, Ni shares corners with 6 In and 6 B. Through its 6 O, In shares corners with 6 Ni and 6 B. Through its 3 O, B shares corners with 3 Ni and 3 In.", "The formation energy is relative to Ni's fitted energy, tetragonal In, α-rhombohedral B and O₂'s fitted energy.", "The starting structure's symmetry leaves electrons in a partly filled degenerate level, so strains that split it were tried too, and led to this state.", "Occupations of the d shells' natural orbitals, out of 1 for each spin, with U = 2.4 eV on Ni: Ni, majority 1.00 × 3, 0.99, 0.63 and minority 1.00 × 2, 0.99, 0.30, 0.19.", "The electrons with a U may settle in several states, and this is the lowest that a search found in this cell. The orbitals with a U have less symmetry than the starting structure, and the atoms were free to follow."]}, "run_times": {"relaxation_and_ground_state": ["The learned potential PET-OMat, first guess at the structure, which DFT may not use (10 atoms): 9 s on 4 vCPUs (AMD EPYC).", "r²SCAN+U single point, 12 runs: from 9 s (10 atoms, 200 k-points, spin-polarised, light settings) to 22 s (10 atoms, 100 k-points, spin-polarised) on 4 vCPUs (AMD EPYC), summing to 3.0 min.", "r²SCAN+U single point, 43 runs (spin-polarised): from 6 s (10 atoms, 210 k-points, light settings) to 2.7 min (40 atoms, 400 k-points) on 16 vCPUs (AMD EPYC), summing to 12 min.", "r²SCAN+U search for the lowest filling of the orbitals, 3 runs (spin-polarised, light settings): from 6 s (10 atoms, 25 k-points) to 13 s (20 atoms, 18 k-points) on 4 vCPUs (AMD EPYC), summing to 32 s.", "r²SCAN+U relaxation, 12 runs (spin-polarised): from 14 s (10 atoms, 432 k-points, 6 steps) to 2.2 min (40 atoms, 112 k-points, 9 steps) on 16 vCPUs (AMD EPYC), summing to 11 min.", "r²SCAN+U single point with band energies, 3 runs (20 atoms, 256 k-points, spin-polarised): from 23 s (bands at 75 k-points) to 74 s (bands at 364 k-points) on 16 vCPUs (AMD EPYC), summing to 2.1 min.", "Together these used 6.9 vCPU-hours."]}}